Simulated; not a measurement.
{"material": "amorphous SiO₂/largely crystalline HfO₂ with an oxide layer of 50% Ca and 50% La", "family": "dipole layers between amorphous silica and largely crystalline hafnia", "design": {"dopant": "Ca", "codopant": "La", "share": 50}, "added_cations_1e14_per_cm2": {"Ca": 3.63, "La": 3.63}, "method": "Learned potentials made this structure. NEP89 quenched the two films, and PET-MAD relaxed them, and then, with every mass set to 25 u, melted the middle of the stack at 5000 K, held it at 3200 K for 4.5 ps, cooled it to 1400 K in 9 ps and then to 100 K, and relaxed it. r²SCAN at 500 eV (PAW, Γ point, dipole correction) then relaxed it for up to 12 steps, towards 0.12 eV/Å. Atoms tagged 0 stayed where the potentials put them, and those tagged 2 moved as one body. The undoped stacks' and crystalline oxides' values were calculated beforehand in the DFT code, with the same PAW files. A threshold shift is the vacuum step of a blank, which is the same stack with a layer of HfO₂, less this stack's.", "check_against_measurements": "This method missed its check: for six elements, differences between mean shifts were 0.32 V off, where 0.25 was allowed and predicting no change gives 0.44. That supports a large change's direction, and not its size. The other quantities are unchecked. No measured shift was compared for Ca.", "limits": "There is no silicon channel, gate metal or fixed charge, and the layer was put at the interface by hand. The potentials have no explicit long-range electrostatics. PET-MAD's energies favour large dipoles more than r²SCAN's do, so it probably exaggerates differences between layers. The slab's free faces can set its gap. The melt's height is fixed by an assumed volume for each oxide, which the added thickness mostly repeats.", "note": "This is one small glass. Its step scatters from glass to glass by 0.6 to 1.2 V, depending on the layer, so only the mean of many is a prediction. A state's shares are as the DFT code divides it among the atoms, and another division would give other shares.", "zero_of_the_shifts": "The blank only adds HfO₂ to HfO₂, which should shift nothing, yet its vacuum step lies 0.26 ± 0.05 V from that of the stack with no layer, for an unknown cause. So the zero of these shifts is unsure by about that much, and those from the blank were mostly more negative than the measured ones.", "threshold_shift_of_all_cells_V": {"mean": -0.722, "standard_error": 0.076, "cells": 127, "mean_from_the_stack_with_no_layer": -0.454}, "r2SCAN": {"vacuum_step_hafnia_less_silica_eV": -0.386, "slab_gap_eV": 4.107, "highest_filled_state_shares": {"O": 0.93, "Si": 0.0, "Hf": 0.04, "La": 0.03, "Ca": 0.0}, "lowest_empty_state_shares": {"O": 0.56, "Si": 0.1, "Hf": 0.03, "La": 0.19, "Ca": 0.13}, "threshold_shift_V": -1.294, "largest_force_left_eV_per_angstrom": 0.113, "dopants": {"Ca": {"effective_coordination_number": 4.42, "oxygen_bond_angstrom": 2.281, "share_of_its_oxygens_on_Si": 0.76, "share_of_its_oxygens_on_Hf": 0.24}, "La": {"effective_coordination_number": 5.5, "oxygen_bond_angstrom": 2.426, "share_of_its_oxygens_on_Si": 0.5, "share_of_its_oxygens_on_Hf": 0.55}}, "Si_O_Si_bridges": 41, "oxygens_on_one_Si": 14, "O_O_bonds": 0}, "structure_from_the_learned_potentials": {"cell_angstrom": [10.5, 10.5, 29.0], "elements": "O O Si O O Si O Si Si O O O Si O O O O O O O O O O Si O O O O O Si Si O Si Si O O O O Si O O O O Si Si O Si Si Si O O Si Si O Si O O O Si O O O Si O Si O O Si O O O Si O O Hf O O O Hf O Hf O O O O O O Hf O O Hf O O O O O Hf O Hf O Hf O Hf O Hf Hf O Hf Hf Hf O Hf O O Hf O O Hf O Hf O Hf O O O O O O O O Hf Hf O Hf O O O O Hf O Hf O O O La O Ca Ca La O O O O Ca O O La O Ca O O La", "tags": "101110010000011110111100011001100101111000100010100000101101001000011010121221211211122112111121122211222212222121212122112212211112111222211212111111111111111111", "positions_angstrom": [[6.539, 7.11, 11.12], [4.267, 9.809, 8.713], [3.363, 1.447, 11.464], [0.89, 0.614, 14.54], [1.9, 1.345, 12.225], [1.011, 0.326, 6.666], [6.202, 9.382, 6.793], [9.01, 9.452, 12.849], [4.406, 6.244, 7.135], [1.91, 1.123, 5.564], [3.037, 5.492, 7.525], [6.726, 3.792, 5.105], [10.164, 8.204, 6.553], [1.14, 6.497, 9.89], [10.328, 10.194, 12.229], [4.145, 7.906, 11.818], [10.231, 2.957, 13.301], [7.624, 4.59, 7.523], [2.343, 9.328, 10.391], [9.33, 8.25, 13.862], [4.116, 0.03, 11.882], [3.037, 1.304, 9.879], [8.337, 10.475, 7.783], [10.288, 6.881, 9.095], [7.386, 8.302, 8.832], [1.87, 4.019, 9.272], [8.126, 9.128, 11.439], [5.408, 3.419, 7.387], [9.9, 5.67, 8.089], [3.177, 9.154, 11.779], [5.592, 7.379, 12.491], [10.489, 1.35, 7.371], [3.357, 1.663, 6.091], [1.49, 5.031, 10.494], [8.288, 2.269, 6.452], [0.208, 4.437, 11.306], [5.155, 5.971, 13.116], [4.052, 2.719, 12.091], [7.774, 7.909, 10.389], [9.252, 4.658, 5.601], [2.946, 2.609, 7.372], [0.332, 9.541, 5.94], [2.661, 5.054, 11.586], [2.288, 4.052, 7.701], [7.985, 3.82, 6.133], [8.599, 2.178, 9.087], [7.566, 2.546, 10.299], [4.647, 9.438, 7.172], [2.828, 10.335, 9.201], [0.233, 6.815, 5.918], [1.908, 10.267, 7.89], [6.268, 4.406, 8.376], [8.918, 1.454, 7.69], [4.84, 5.424, 5.769], [9.49, 4.04, 12.344], [10.433, 8.205, 8.167], [2.144, 9.311, 13.018], [6.504, 3.824, 9.839], [7.622, 9.087, 7.447], [9.116, 7.018, 10.213], [4.16, 0.255, 6.319], [5.475, 5.844, 8.343], [1.14, 0.134, 13.042], [4.175, 7.852, 6.925], [10.364, 5.351, 6.557], [8.543, 8.26, 6.394], [1.026, 4.237, 6.7], [6.098, 5.724, 16.333], [7.603, 5.786, 15.74], [4.233, 2.712, 5.175], [6.651, 1.368, 10.732], [5.255, 3.833, 5.79], [9.01, 5.247, 13.272], [6.709, 0.692, 23.834], [6.876, 2.267, 19.761], [6.712, 4.192, 23.844], [1.458, 0.69, 23.835], [2.712, 9.94, 17.972], [2.753, 9.433, 23.466], [8.511, 2.764, 18.723], [9.526, 7.487, 18.631], [9.479, 2.44, 22.075], [5.561, 0.675, 20.256], [3.19, 5.725, 18.102], [0.5, 2.37, 18.167], [9.15, 7.692, 23.887], [6.757, 5.939, 21.883], [4.386, 4.145, 18.377], [5.857, 4.195, 20.126], [6.754, 9.442, 21.877], [1.884, 5.956, 19.729], [0.344, 0.739, 20.221], [2.768, 7.799, 19.752], [5.575, 7.66, 20.123], [6.758, 2.449, 21.881], [2.69, 7.981, 15.916], [9.927, 4.18, 18.236], [1.506, 5.936, 21.883], [2.756, 2.436, 23.469], [6.71, 7.693, 23.836], [6.855, 9.294, 19.62], [9.782, 4.071, 16.207], [8.005, 9.439, 23.461], [4.226, 9.435, 22.075], [0.092, 0.69, 22.361], [8.006, 2.438, 23.465], [7.818, 8.52, 17.935], [8.006, 5.939, 23.468], [2.754, 5.934, 23.47], [0.091, 7.689, 22.362], [3.899, 7.686, 23.893], [4.215, 0.774, 18.621], [3.904, 4.185, 23.895], [8.548, 5.586, 18.804], [5.34, 7.687, 22.365], [0.332, 7.643, 20.254], [4.228, 5.937, 22.082], [9.621, 0.863, 18.48], [1.457, 7.686, 23.838], [0.094, 4.19, 22.365], [5.976, 5.723, 18.015], [1.642, 9.488, 19.759], [9.15, 0.687, 23.886], [9.477, 9.44, 22.07], [5.637, 2.342, 18.235], [3.898, 0.681, 23.888], [1.508, 2.446, 21.882], [2.886, 0.732, 20.135], [0.409, 4.146, 20.159], [3.03, 4.17, 20.032], [6.893, 6.104, 19.821], [5.345, 4.189, 22.369], [8.145, 7.711, 20.192], [1.802, 2.493, 19.777], [3.159, 2.493, 18.138], [4.23, 2.439, 22.082], [1.504, 9.437, 21.879], [9.153, 4.187, 23.889], [5.339, 0.687, 22.363], [8.024, 0.469, 19.65], [9.726, 5.729, 15.126], [1.461, 4.189, 23.843], [9.228, 0.342, 16.627], [9.478, 5.939, 22.079], [1.898, 3.664, 13.414], [8.174, 0.076, 13.709], [9.36, 1.77, 14.992], [6.361, 0.076, 12.392], [7.603, 8.533, 15.615], [0.512, 5.966, 18.24], [4.904, 4.618, 16.106], [9.739, 7.396, 16.377], [5.501, 7.197, 15.921], [3.54, 6.294, 14.877], [0.082, 9.375, 18.383], [8.314, 3.315, 11.512], [4.1, 7.898, 17.783], [1.217, 5.436, 14.55], [4.874, 4.663, 11.375], [6.179, 8.525, 13.42], [5.511, 9.783, 18.094], [0.933, 9.194, 16.079]]}, "structure_after_r2SCAN": {"cell_angstrom": [10.5, 10.5, 29.0], "elements": "O O Si O O Si O Si Si O O O Si O O O O O O O O O O Si O O O O O Si Si O Si Si O O O O Si O O O O Si Si O Si Si Si O O Si Si O Si O O O Si O O O Si O Si O O Si O O O Si O O Hf O O O Hf O Hf O O O O O O Hf O O Hf O O O O O Hf O Hf O Hf O Hf O Hf Hf O Hf Hf Hf O Hf O O Hf O O Hf O Hf O Hf O O O O O O O O Hf Hf O Hf O O O O Hf O Hf O O O La O Ca Ca La O O O O Ca O O La O Ca O O La", "tags": "101110010000011110111100011001100101111000100010100000101101001000011010121221211211122112111121122211222212222121212122112212211112111222211212111111111111111111", "positions_angstrom": [[6.538, 7.058, 11.061], [4.267, 9.809, 8.713], [3.37, 1.312, 11.467], [0.891, 0.438, 14.476], [1.889, 1.186, 12.168], [1.011, 0.326, 6.666], [6.202, 9.382, 6.793], [8.98, 9.442, 12.778], [4.406, 6.244, 7.135], [1.91, 1.123, 5.564], [3.037, 5.492, 7.525], [6.726, 3.792, 5.105], [10.164, 8.204, 6.553], [1.12, 6.442, 9.914], [10.291, 10.156, 12.112], [4.117, 7.765, 11.745], [10.156, 2.79, 13.243], [7.624, 4.59, 7.523], [2.328, 9.24, 10.333], [9.354, 8.249, 13.774], [4.09, -0.123, 11.855], [3.05, 1.256, 9.881], [8.337, 10.475, 7.783], [10.288, 6.881, 9.095], [7.386, 8.302, 8.832], [1.885, 3.996, 9.26], [8.071, 9.122, 11.396], [5.408, 3.419, 7.387], [9.9, 5.67, 8.089], [3.146, 9.007, 11.726], [5.581, 7.294, 12.424], [10.489, 1.35, 7.371], [3.357, 1.663, 6.091], [1.495, 4.967, 10.512], [8.288, 2.269, 6.452], [0.225, 4.28, 11.261], [5.219, 5.862, 13.033], [4.064, 2.546, 12.159], [7.762, 7.884, 10.372], [9.252, 4.658, 5.601], [2.946, 2.609, 7.372], [0.332, 9.541, 5.94], [2.669, 4.934, 11.597], [2.288, 4.052, 7.701], [7.985, 3.82, 6.133], [8.599, 2.178, 9.087], [7.538, 2.509, 10.283], [4.647, 9.438, 7.172], [2.82, 10.296, 9.2], [0.233, 6.815, 5.918], [1.908, 10.267, 7.89], [6.268, 4.406, 8.376], [8.918, 1.454, 7.69], [4.84, 5.424, 5.769], [9.498, 3.931, 12.297], [10.433, 8.205, 8.167], [2.08, 9.146, 12.943], [6.474, 3.778, 9.816], [7.622, 9.087, 7.447], [9.115, 7.015, 10.202], [4.16, 0.255, 6.319], [5.475, 5.844, 8.343], [1.104, -0.01, 12.968], [4.175, 7.852, 6.925], [10.364, 5.351, 6.557], [8.543, 8.26, 6.394], [1.026, 4.237, 6.7], [6.224, 5.349, 16.18], [7.737, 5.404, 15.645], [4.233, 2.712, 5.175], [6.621, 1.339, 10.73], [5.255, 3.833, 5.79], [9.108, 5.187, 13.198], [6.86, 0.232, 23.637], [6.996, 1.821, 19.569], [6.863, 3.731, 23.647], [1.608, 0.23, 23.637], [2.853, 9.501, 17.793], [2.904, 8.972, 23.268], [8.636, 2.31, 18.553], [9.664, 7.049, 18.456], [9.63, 1.979, 21.878], [5.692, 0.223, 20.048], [3.307, 5.272, 17.883], [0.62, 1.907, 17.967], [9.301, 7.231, 23.689], [6.908, 5.478, 21.685], [4.521, 3.703, 18.195], [5.99, 3.742, 19.923], [6.904, 8.981, 21.68], [2.013, 5.504, 19.518], [0.489, 0.288, 20.024], [2.898, 7.346, 19.566], [5.709, 7.229, 19.925], [6.909, 1.988, 21.683], [2.808, 7.623, 15.746], [10.044, 3.725, 18.095], [1.656, 5.476, 21.685], [2.906, 1.975, 23.271], [6.86, 7.232, 23.638], [6.982, 8.858, 19.45], [9.869, 3.656, 16.075], [8.156, 8.978, 23.263], [4.376, 8.974, 21.878], [0.242, 0.229, 22.163], [8.157, 1.977, 23.267], [7.946, 8.075, 17.796], [8.157, 5.478, 23.27], [2.905, 5.473, 23.272], [0.242, 7.228, 22.164], [4.05, 7.225, 23.695], [4.356, 0.336, 18.418], [4.054, 3.724, 23.697], [8.674, 5.142, 18.626], [5.491, 7.226, 22.167], [0.477, 7.184, 20.047], [4.379, 5.476, 21.884], [9.732, 0.406, 18.318], [1.608, 7.225, 23.64], [0.245, 3.729, 22.168], [6.076, 5.325, 17.853], [1.785, 9.046, 19.566], [9.301, 0.226, 23.688], [9.628, 8.98, 21.872], [5.783, 1.898, 18.022], [4.049, 0.22, 23.69], [1.659, 1.985, 21.684], [3.035, 0.29, 19.942], [0.557, 3.693, 19.962], [3.172, 3.715, 19.823], [7.033, 5.674, 19.64], [5.496, 3.728, 22.171], [8.285, 7.27, 20.022], [1.941, 2.032, 19.575], [3.293, 2.045, 17.921], [4.381, 1.978, 21.884], [1.655, 8.976, 21.681], [9.304, 3.726, 23.691], [5.49, 0.226, 22.165], [8.154, 0.029, 19.489], [9.786, 5.391, 15.101], [1.612, 3.728, 23.646], [9.225, -0.098, 16.48], [9.629, 5.478, 21.881], [1.85, 3.423, 13.405], [8.142, 0.049, 13.636], [9.381, 1.538, 14.998], [6.309, 0.035, 12.406], [7.683, 8.359, 15.542], [0.629, 5.509, 18.026], [5.084, 4.208, 15.908], [9.862, 7.079, 16.224], [5.632, 6.819, 15.77], [3.637, 5.932, 14.778], [0.218, 8.946, 18.193], [8.266, 3.312, 11.473], [4.237, 7.476, 17.631], [1.282, 5.173, 14.527], [4.871, 4.485, 11.403], [6.133, 8.45, 13.362], [5.679, 9.368, 17.861], [1.064, 8.844, 15.88]]}, "run_times": ["melt and quench of 2 cells with the learned potential PET-MAD, 64 runs (162 atoms): 2,109 to 5,651 s each on 4 vCPUs (AMD EPYC, Intel Xeon).", "r²SCAN relaxation, 128 runs (162 atoms): 99 to 1,797 s each on 16 vCPUs (AMD EPYC, Intel Xeon).", "HSE06 single point, 4 runs (162 atoms): 420 to 709 s each on 16 vCPUs (AMD EPYC)."]}